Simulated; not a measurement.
{"formula": "K2(OH)Br", "space_group": "P2_1/m", "property": "point defect", "of": {"defect": "Br on O's site"}, "method": {"name": "r²SCAN supercell at one k-point, searched from several starting structures in PBEsol, relaxed in VASP, given its energies by single points in our DFT code, corrected for its size, and set against HSE06's band edges", "program": "VASP 6.6.1 for the supercells' structures, with our DFT code for their energies, our DFT code for the band edges and the permittivity, and pydefect 0.10.1 for the correction", "known_error": "This sort of defect wasn't checked systematically, but donors' levels deeper than 0.1 eV were 0.4 eV from measured ones on average, and anion vacancies' 0.6 eV; formation energies were 0.5 eV off for Schottky and Frenkel pairs, nearly all in halides, and a like calculation of neutral oxygen vacancies was 0.8 eV off. All those tests but the oxygen vacancies' had VASP's energies for the supercells, and not our DFT code's. The cells weren't relaxed again in our DFT code, which would usually change the energies only slightly. A capture's relaxation and emission peak are more sensitive to that."}, "notes": ["Charges from +1 to −1 were calculated, in a supercell of 50 atoms whose images lie 10.0 Å apart. There, at one mean-value k-point, away from Γ, VASP relaxed eleven defect structures with PBEsol, and then, with r²SCAN, the best at each charge that the defect held. A relaxation stops, often at its first step in the second functional, once it is predicted to gain under 4 meV more in the first or 8 meV in the second, and that gain is counted. One that runs out of steps may have up to 50 meV left. The size correction (after Kumagai and Oba) uses a static permittivity of 5.4 to 6.2 by axis.", "The remaining notes are on the crystal's structure and ground state.", "The gap in r²SCAN is typically 20 to 30% too narrow, by our tests."], "caution": "Some of these results are doubtful; see the notes after them.", "values": {"host_band_gap_eV": 5.17, "stable_charges": [1, 0, -1], "transition_levels": [{"charges": "+1/0", "above_valence_band_eV": 3.35, "below_conduction_band_eV": 1.82}, {"charges": "0/-1", "above_valence_band_eV": 3.73, "below_conduction_band_eV": 1.44}], "formation_energy_with_fermi_level_at_valence_band_top_eV": {"+1": 0.38, "0": 3.73, "-1": 7.46}, "formation_energy_with_fermi_level_in_mid_gap_eV": 2.96, "growth_for_these_energies": {"favours_the_defect": "most", "chemical_potentials_from_elements_at_0_K_eV": {"Br": -3.98, "O": -3.61}, "in_equilibrium_with": ["H₂ gas at 1000 K and 1 bar", "solid KBr from the Materials Project", "solid KOH from the Materials Project"]}, "opposite_growth": {"chemical_potentials_from_elements_at_0_K_eV": {"Br": -2.71, "O": -1.1}, "in_equilibrium_with": ["solid KBr from the Materials Project", "solid K₂O₂ from the Materials Project"], "adds_to_formation_energy_eV": 1.25}, "unpaired_electrons": {"+1": 0, "0": 1, "-1": 0}, "capture_of_a_carrier": {"charge_before": 0, "captures": "hole", "zero_phonon_line_eV": 3.35, "relaxation_energy_eV": 3.16, "mean_phonon_energy_meV": null, "huang_rhys_factor": null, "classical_barrier_to_nonradiative_capture_eV": null, "emission_peak_if_radiative_eV": null, "emission_width_at_300_K_eV": null}}, "structure": {"cell": {"a": 6.71, "b": 4.248, "c": 8.47, "beta": 108.15}, "sites": [["K", "2e", 0.205, 0.25, 0.3818], ["K", "2e", 0.2098, 0.25, 0.966], ["O", "2e", 0.8135, 0.25, 0.8281], ["H", "2e", 0.6622, 0.25, 0.7887], ["Br", "2e", 0.6784, 0.25, 0.3]], "relaxed_in": "r²SCAN", "starting_structure": "a calculated one from the Materials Project"}, "ground_state": {"method": "r²SCAN", "program": "our DFT code", "energy_above_hull_meV_per_atom": 3, "magnetic_order": "none"}, "notes_on_the_results": {"notes": ["Aligned by the mean electrostatic potential, HSE06's valence-band top lies 0.74 eV below r²SCAN's, and its conduction-band bottom 0.17 eV above r²SCAN's, whose gap is 4.26 eV with the supercell's settings. Unless it is said below, a deep level stays put while those edges move, so its depth changes by that edge's shift.", "The formation energies and levels are from single points in our DFT code with r²SCAN, at the same k-point, on the structures that VASP relaxed: the perfect cell's and the defect's at charges of +1, 0 and −1. The elements' energies are our DFT code's too, as the chemical potentials are. The structures, the spins, the orbitals that decide which states count and the relaxation that follows a capture are VASP's. So are r²SCAN's own gap and band edges above, and the energy by which the perfect crystal traps a carrier, which therefore compares only roughly with the energies here.", "At a charge of +1, it has 1 H at 1.71 Å, where O had 1 H at 0.96 Å, and lies 0.4 Å off the site, and one H atom has moved 1.3 Å away from the defect's site. At a charge of 0, with one unpaired electron and 59% of the atoms' spin on one H, it has 1 H at 2.23 Å and 5 K at 2.99 to 3.15 Å, where O had 1 H at 0.96 Å and 5 K at 2.55 to 2.78 Å, and lies 0.3 Å off the site, and one H atom has moved 1.5 Å away from the defect's site. At a charge of −1, it has 5 K at 2.97 to 3.48 Å and 1 H at 3.18 Å, where O had 1 H at 0.96 Å and 5 K at 2.55 to 2.78 Å, and lies 1.2 Å off the site, and one H atom has moved 1.6 Å away from the defect's site.", "These energies put the crystal 3 meV per atom above its competing phases of other formulas, which is within the functional's error, so it is taken as level with them, which narrows the chemical potentials' range or fixes them.", "At a charge of 0 the defect can capture a hole from the valence-band top, which frees 3.35 eV. The atoms then rearrange, by 6.5 amu^½ Å in mass-weighted distance, and give 3.16 eV to phonons, so the emission peaks at 0.19 eV. Of that relaxation, 0.29 eV is the correction for the cell's size, mostly for the ions' polarisation beyond it. The motion and its forces are only those within the cell. An atom moves by 1.5 Å or more, so that distance is too long if a like site lies nearer. By the forces that set off that motion, the phonons' mean energy is 52 meV, and so the Huang–Rhys factor is 61. That makes the band 0.96 eV wide at half its height in the cold, and 1.09 eV at 300 K. The two states' parabolas cross 0.00 eV up, which is the classical barrier to capture without light. Any error in HSE06's gap passes into these energies. One pair of parabolas doesn't describe so long a move, so the phonons' energy, the Huang–Rhys factor and the barrier can't be trusted. By these energies so much of what the capture frees goes to phonons that it would hardly give light, so its peak and width are only for information. The hole is taken from its band's edge, though by this method it first traps itself in this crystal, by 0.96 eV, which would lower the zero-phonon line by as much. In our tests in GaN, this method's emission peaks were 0.15 to 0.9 eV too low.", "Br₂, H₂ and O₂ are taken as no richer than at 1000 K and 1 bar, and all else is at 0 K. The supercell's shape and volume were held, and the strain around this Br reaches its images, so the formation energies may be too high or too low.", "Only the nearest neighbours are listed, so longer bonds may be left out. HSE06 often makes so wide a gap too narrow, by a few tenths of an eV or, in the widest, by over 2 eV, so levels may lie further from one edge or both than is given, and one just inside the true gap may be missed. The edges' error also passes into the formation energies of charged states, and of those with a shallow or localised carrier."]}, "run_times": {"this_property": ["Our DFT code, r²SCAN single point (10 atoms, 36 k-points): 10 s on 4 vCPUs (Intel Xeon).", "Our DFT code, HSE06 single point with band energies (10 atoms, 30 k-points, bands at 3 k-points): 43 s on 16 vCPUs (Intel Xeon).", "Our DFT code, r²SCAN single point with band energies (10 atoms, 96 k-points, bands at 4 k-points): 13 s on 4 vCPUs (Intel Xeon).", "Our DFT code, r²SCAN DFPT Γ-point phonons, permittivity and Born charges with their ground state (10 atoms, 36 k-points, further k-points of its own for the field's response): 19 s on 16 vCPUs (AMD EPYC).", "pydefect, finite-size charge corrections, 11 runs: 1 to 3 s each on 4 vCPUs (AMD EPYC), summing to 20 s.", "Our DFT code, r²SCAN single point, 4 runs (50 atoms, 1 k-point): from 16 s to 47 s (spin-polarised) on 4 vCPUs (Intel Xeon), summing to 2.2 min.", "Its runs, timed or not, include those on the perfect crystal, and any on an element, but not those behind its hull of competing phases."]}}